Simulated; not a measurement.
{"formula": "HfTi2S6", "space_group": "P-31m", "property": "band gap under pressure", "method": {"name": "r²SCAN+rVV10, from cells of slightly less and more volume with the shape and atoms relaxed, at 0 K", "program": "dft", "known_error": "In our tests of r²SCAN on nine mostly stiff crystals without moments, the gap's dE/d ln V was on average 1.0 eV from the measured one and its dE/dP 7 meV per GPa, though a soft crystal's error per GPa can be many times that."}, "notes": ["Its molecules, chains or layers are only weakly bound to one another, so the modulus, and any slope per GPa, is rough.", "The slopes leave out spin–orbit coupling, which can change them."], "caution": "Some of these results are doubtful; see the notes after them.", "values": {"gap_slope_with_pressure_meV_per_GPa": null, "gap_slope_with_log_volume_eV": null, "least_direct_gap_slope_with_log_volume_eV": null, "hydrostatic_bulk_modulus_GPa": 31.9}, "structure": {"cell": {"a": 6.043, "c": 5.788}, "sites": [["Hf", "1a", 0, 0, 0], ["Ti", "2c", "1/3", "2/3", 0], ["S", "6k", 0.3446, 0, 0.2445]], "relaxed_in": "r²SCAN+rVV10", "starting_structure": "a calculated one from the Alexandria database"}, "ground_state": {"method": "r²SCAN+rVV10", "program": "dft", "energy_above_hull_meV_per_atom": 14, "band_gap_eV": 0.52, "band_gap_with_spin_orbit_eV": 0.48, "magnetic_order": "none"}, "notes_on_the_results": {"notes": ["With 2% less and more volume (steps of 0.02 in ln V), and the shape and atoms relaxed, the pressure changes by +0.71 and −0.57 GPa, which is a bulk modulus of 31.9 GPa. Each 1% of volume changes a by 0.13% and c by 0.74%.", "The r²SCAN+rVV10 gap changes by −93 meV when squeezed and by +38 meV when stretched. Those make no single slope. The squeezed side alone gives a dE/d ln V of 4.65 eV and the stretched side 1.92, and neither counts as a result.", "The least direct gap changes by −72 meV when squeezed and by +6 meV when stretched. Those make no single slope. The squeezed side alone gives a dE/d ln V of 3.58 eV and the stretched side 0.30, and neither counts as a result.", "The remaining notes are on the crystal's structure and ground state.", "At its size, the gap in r²SCAN+rVV10 is typically 20 to 40% too narrow, by our tests, and can be under half the real one."]}, "run_times": {"this_property": ["r²SCAN+rVV10 relaxation in a fixed cell, 5 runs (9 atoms, 252 k-points): from 6 s (2 steps) to 13 s (4 steps) on 16 vCPUs (AMD EPYC), summing to 41 s.", "r²SCAN+rVV10 single point with band energies, 3 runs (9 atoms, 150 k-points): from 13 s to 13 s (both of those: bands at 39 k-points) on 4 vCPUs (AMD EPYC), summing to 39 s.", "Together these used 14 vCPU-minutes."]}}